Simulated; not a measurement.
{"formula": "LiGaSeS", "space_group": "Cc", "property": "band gap", "method": {"name": "HSE06, without phonons or spin–orbit coupling, but for the values that name the coupling", "program": "dft", "known_error": "In our tests on 150 semiconductors to which it gave 1 to 4 eV, HSE06 missed the measured gap by 0.3 eV on average, and was up to about 1 eV too narrow in ionic ones."}, "values": {"band_gap_eV": 3.62, "gap_type": "direct", "valence_top_at": "Γ", "conduction_bottom_at": "Γ", "least_direct_gap_eV": 3.62, "band_gap_with_spin_orbit_eV": 3.58}, "structure": {"cell": {"a": 8.097, "b": 8.101, "c": 6.591, "beta": 126.92}, "sites": [["Li", "4a", 0, 0.1366, 0], ["Ga", "4a", 0.0169, 0.3803, 0.5002], ["Se", "4a", 0.1463, 0.1323, 0.7499], ["S", "4a", 0.1263, 0.3884, 0.2504]], "relaxed_in": "r²SCAN", "starting_structure": "a calculated one, made by putting other elements into a structure from the Materials Project or the Crystallography Open Database and relaxing it with the learned potential PET-OMat"}, "ground_state": {"method": "r²SCAN", "program": "dft", "energy_above_hull_meV_per_atom": 3, "band_gap_eV": 3.09, "magnetic_order": "none"}, "notes_on_the_results": {"notes": ["The gap with spin–orbit coupling is HSE06's, less the 0.04 eV that the coupling takes from the gap in r²SCAN on this structure."]}, "run_times": {"this_property": ["HSE06 single point with band energies (8 atoms, 32 k-points, bands at 3 k-points): 7 s on 16 vCPUs (AMD EPYC).", "r²SCAN+SOC single point with band energies (8 atoms, 60 k-points, with a search for the band edges over many further k-points): 27 s on 16 vCPUs (Intel Xeon).", "Together these used 9.1 vCPU-minutes.", "Of these, the runs added for a study of the band edges with spin–orbit coupling (methods run: r²SCAN+SOC) used 7.2 vCPU-minutes.", "A calculation may also rest on runs that weren't added for it."]}}